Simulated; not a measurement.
{"formula": "Na3ErBi2Se6", "space_group": "C2/m", "property": "band gap", "method": {"name": "HSE06, without phonons or spin–orbit coupling, but for the values that name the coupling", "program": "Our DFT code (and our DFT code for the ground state's spin–orbit coupling)", "known_error": "In our tests on 56 compounds of Tl, Pb or Bi, HSE06 without spin–orbit coupling missed the measured gap by 0.5 eV on average, and was usually too wide."}, "notes": ["HSE06's band edges were sought on its k-mesh, at points where the ground state's bands lie at or near their edges, and where its own levels pointed to a narrower gap. So a place that symmetry doesn't fix is usually taken from those bands, and is only rough.", "Real 4f levels can lie within the gap, and absorb light below it.", "In our tests on 16 gaps under 4 eV, HSE06 with the coupling was 0.2 eV narrower than measured on average, and it can be 1 eV narrower in an ionic crystal.", "Coordinates of k are in the reciprocal axes of the conventional cell.", "The remaining notes are on the crystal's structure and ground state.", "Er is calculated as trivalent, with its 4f electrons held in the core, so their moment and levels are left out. Its PAW file is pslibrary's, regenerated with an added f projector that was set by agreement with VASP."], "structure": {"cell": {"a": 7.193, "b": 12.46, "c": 7.316, "beta": 109.15}, "sites": [["Na", "2a", 0, 0, 0], ["Na", "4g", 0, 0.3274, 0], ["Er", "2d", 0, 0.5, 0.5], ["Bi", "4h", 0, 0.1658, 0.5], ["Se", "4i", 0.2555, 0, 0.7385], ["Se", "8j", 0.2411, 0.3379, 0.7371]], "relaxed_in": "r²SCAN+rVV10", "starting_structure": "a calculated one from the Alexandria database"}, "values": {"band_gap_eV": 2.36, "gap_type": "indirect", "valence_top_at": "zone-boundary point k = (0, 1, 0)", "conduction_bottom_at": "near k = (0.01, 0, 0.31)", "least_direct_gap_eV": 2.63, "least_direct_gap_at": "zone-boundary point k = (0, 0, 0.5)", "band_gap_with_spin_orbit_eV": 1.74, "least_direct_gap_with_spin_orbit_eV": 2.02}, "ground_state": {"method": "r²SCAN+rVV10", "program": "Our DFT code, and our DFT code for spin–orbit coupling", "energy_above_hull_meV_per_atom": 3, "band_gap_eV": 2.1, "band_gap_with_spin_orbit_eV": 1.48, "magnetic_order_without_4f_moments": "none"}, "notes_on_the_results": {"notes": ["The gap with spin–orbit coupling is HSE06's, less the 0.62 eV that the coupling takes from the gap in r²SCAN+rVV10 on this structure. That is only an estimate. The least direct gap with it is estimated in the same way. HSE06 itself wasn't run with the coupling, which the build that ran it can't add with 4f electrons in the core.", "The remaining notes are on the crystal's structure and ground state.", "The earlier builds can't add it with PAW files that hold 4f electrons in the core. The two runs' gaps are 1.48 eV with the coupling and 2.09 eV without it, and the gap that is given adds that change to the ground state's own."]}, "run_times": {"this_property": ["Our DFT code, HSE06 single point with band energies (12 atoms, 36 k-points, bands at 6 k-points): 2.4 min on 16 vCPUs (Intel Xeon)."]}}